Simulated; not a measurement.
{"material": "amorphous SiO₂/largely crystalline HfO₂ with an oxide layer of 75% Pb and 25% Ce", "family": "dipole layers between amorphous silica and largely crystalline hafnia", "design": {"dopant": "Pb", "codopant": "Ce", "share": 25}, "added_cations_1e14_per_cm2": {"Ce": 1.81, "Pb": 5.44}, "method": "Learned potentials made this structure. NEP89 quenched the two films, and PET-MAD relaxed them, and then, with every mass set to 25 u, melted the middle of the stack at 5000 K, held it at 3200 K for 4.5 ps, cooled it to 1400 K in 9 ps and then to 100 K, and relaxed it. r²SCAN at 500 eV (PAW, Γ point, dipole correction) then relaxed it for up to 12 steps, towards 0.12 eV/Å. Atoms tagged 0 stayed where the potentials put them, and those tagged 2 moved as one body. The undoped stacks' and crystalline oxides' values were calculated beforehand in the DFT code, with the same PAW files. A threshold shift is the vacuum step of a blank, which is the same stack with a layer of HfO₂, less this stack's.", "check_against_measurements": "This method missed its check: for six elements, differences between mean shifts were 0.32 V off, where 0.25 was allowed and predicting no change gives 0.44. That supports a large change's direction, and not its size. The other quantities are unchecked. No measured shift was compared for Ce. No measured shift was compared for Pb.", "limits": "There is no silicon channel, gate metal or fixed charge, and the layer was put at the interface by hand. The potentials have no explicit long-range electrostatics. PET-MAD's energies favour large dipoles more than r²SCAN's do, so it probably exaggerates differences between layers. The slab's free faces can set its gap. The melt's height is fixed by an assumed volume for each oxide, which the added thickness mostly repeats.", "note": "This is one small glass. Its step scatters from glass to glass by 0.6 to 1.2 V, depending on the layer, so only the mean of many is a prediction. A state's shares are as the DFT code divides it among the atoms, and another division would give other shares.", "zero_of_the_shifts": "The blank only adds HfO₂ to HfO₂, which should shift nothing, yet its vacuum step lies 0.26 ± 0.05 V from that of the stack with no layer, for an unknown cause. So the zero of these shifts is unsure by about that much, and those from the blank were mostly more negative than the measured ones.", "threshold_shift_of_all_cells_V": {"mean": -0.707, "standard_error": 0.065, "cells": 122, "mean_from_the_stack_with_no_layer": -0.448}, "r2SCAN": {"vacuum_step_hafnia_less_silica_eV": -1.354, "slab_gap_eV": 1.931, "highest_filled_state_shares": {"O": 0.76, "Si": 0.0, "Hf": 0.04, "Ce": 0.01, "Pb": 0.19}, "lowest_empty_state_shares": {"O": 0.04, "Si": 0.0, "Hf": 0.0, "Ce": 0.96, "Pb": 0.0}, "threshold_shift_V": -0.29, "largest_force_left_eV_per_angstrom": 0.069, "dopants": {"Ce": {"effective_coordination_number": 6.02, "oxygen_bond_angstrom": 2.267, "share_of_its_oxygens_on_Si": 0.0, "share_of_its_oxygens_on_Hf": 0.92}, "Pb": {"effective_coordination_number": 3.41, "oxygen_bond_angstrom": 2.316, "share_of_its_oxygens_on_Si": 0.11, "share_of_its_oxygens_on_Hf": 0.84}}, "Si_O_Si_bridges": 46, "oxygens_on_one_Si": 4, "O_O_bonds": 0}, "structure_from_the_learned_potentials": {"cell_angstrom": [10.5, 10.5, 30.0], "elements": "O Si Si O O Si Si O O Si O O Si O O O O O Si O O O O O O O O O Si O O Si O O O Si Si O O O Si O O O Si O O Si O O Si Si Si O Si O O O O Si O O Si Si Si O Si Si O O O O O O Hf O Hf Hf O O O O Hf Hf O Hf O O O O O O Hf Hf O O Hf Hf O O Hf O O Hf Hf O O O O Hf Hf O O Hf O O Hf O O O O O Hf O O Hf O Hf O Hf O O O O Hf O O O Hf O O O O Hf O Ce O O Ce Pb Pb Pb O O O O O Pb Pb O O Pb", "tags": "011101000001011010001111010101010000000011110111101000111001010111011001112211222121221112221211221122122221111211211122121212111222221211221121111111111111111111", "positions_angstrom": [[0.079, 10.281, 7.847], [7.105, 3.234, 12.882], [7.091, 5.693, 10.973], [1.46, 3.605, 9.927], [1.404, 2.57, 7.644], [6.88, 3.355, 9.277], [5.028, 10.358, 7.212], [2.867, 2.865, 5.533], [10.083, 4.404, 7.867], [9.795, 4.608, 6.256], [2.537, 8.238, 8.616], [8.324, 2.989, 9.971], [1.362, 2.436, 6.022], [9.021, 8.865, 12.094], [4.653, 0.44, 11.196], [9.0, 10.304, 5.688], [8.049, 6.939, 10.645], [5.268, 10.115, 8.791], [1.043, 3.939, 8.443], [8.203, 4.44, 5.904], [8.615, 9.171, 9.37], [5.744, 6.314, 11.612], [0.19, 2.72, 11.712], [0.553, 9.252, 10.062], [4.459, 1.349, 6.908], [0.454, 0.263, 12.649], [0.972, 0.906, 5.632], [4.402, 8.278, 10.46], [0.024, 10.211, 6.21], [3.239, 2.702, 11.532], [4.045, 9.175, 6.679], [4.754, 2.077, 11.259], [6.815, 3.069, 7.688], [0.403, 8.743, 5.689], [2.076, 5.134, 8.049], [9.358, 0.05, 8.9], [3.682, 5.298, 8.27], [0.218, 3.483, 5.495], [10.279, 6.094, 5.806], [7.656, 1.917, 5.569], [4.365, 6.731, 10.937], [2.044, 8.914, 12.04], [7.558, 4.553, 12.024], [1.831, 0.872, 10.612], [0.621, 7.326, 6.429], [3.95, 5.618, 9.838], [3.822, 8.441, 14.664], [5.245, 9.668, 10.344], [6.664, 9.293, 11.016], [2.228, 7.192, 6.218], [1.11, 10.097, 11.348], [4.264, 2.882, 6.379], [7.805, 0.562, 6.433], [8.265, 0.832, 7.978], [9.236, 2.239, 11.106], [5.598, 2.575, 9.946], [6.738, 4.947, 9.565], [6.435, 10.212, 6.429], [4.238, 3.925, 7.637], [1.776, 7.29, 12.03], [4.31, 6.599, 7.517], [1.201, 6.881, 10.553], [3.308, 7.849, 7.227], [1.686, 2.438, 11.01], [1.086, 7.928, 9.278], [9.619, 0.899, 10.261], [7.058, 3.302, 6.117], [8.131, 8.571, 10.811], [3.3, 6.639, 12.173], [5.545, 3.432, 5.5], [0.199, 7.421, 8.013], [8.263, 2.11, 12.43], [7.33, 6.043, 19.197], [1.914, 6.856, 16.299], [4.221, 3.771, 22.979], [0.339, 3.774, 24.454], [5.664, 9.194, 20.388], [6.432, 5.284, 15.442], [5.636, 5.526, 22.496], [3.107, 5.521, 22.691], [2.781, 0.27, 24.502], [6.338, 7.19, 16.659], [6.885, 2.02, 24.08], [3.102, 3.74, 19.311], [8.358, 5.521, 22.692], [6.886, 9.019, 24.08], [9.649, 0.231, 20.859], [1.68, 3.697, 20.752], [10.135, 4.983, 18.493], [8.03, 7.269, 24.503], [5.59, 3.774, 24.451], [5.634, 2.024, 22.494], [5.731, 1.985, 20.321], [1.636, 9.018, 24.081], [4.42, 5.487, 15.182], [9.661, 3.797, 20.796], [1.635, 5.52, 24.082], [4.222, 7.271, 22.981], [9.48, 7.347, 16.897], [2.004, 8.751, 19.091], [1.635, 2.02, 24.08], [0.34, 0.274, 24.453], [4.706, 4.98, 18.674], [9.473, 3.771, 22.98], [9.472, 7.272, 22.98], [0.339, 7.275, 24.456], [0.385, 2.025, 22.496], [7.608, 9.763, 17.354], [1.658, 0.346, 20.493], [7.787, 7.67, 17.923], [5.778, 5.432, 20.3], [3.108, 9.02, 22.692], [9.553, 1.871, 18.847], [0.496, 5.374, 20.301], [8.031, 0.27, 24.502], [1.863, 2.174, 18.74], [2.966, 6.697, 14.634], [4.338, 2.005, 18.819], [2.78, 7.268, 24.504], [3.107, 2.022, 22.69], [0.625, 9.483, 15.085], [8.357, 9.021, 22.691], [2.999, 0.342, 18.943], [2.781, 3.77, 24.505], [7.893, 4.713, 16.787], [9.471, 0.272, 22.978], [7.439, 8.669, 19.661], [8.326, 0.201, 19.138], [6.92, 0.385, 20.632], [4.221, 0.272, 22.979], [5.589, 0.275, 24.452], [0.386, 5.525, 22.497], [8.358, 2.022, 22.69], [5.589, 7.274, 24.455], [0.477, 9.126, 20.382], [0.386, 9.024, 22.496], [1.238, 6.737, 13.432], [4.83, 7.288, 20.683], [6.886, 5.52, 24.081], [5.636, 9.024, 22.497], [4.398, 3.728, 20.882], [6.881, 3.68, 20.41], [8.031, 3.77, 24.504], [0.483, 2.038, 20.314], [4.816, 9.72, 18.595], [8.316, 3.81, 18.751], [7.102, 6.536, 14.172], [10.225, 7.238, 20.739], [0.834, 8.778, 17.023], [9.241, 10.201, 13.795], [10.133, 5.36, 16.227], [2.571, 10.425, 14.567], [4.35, 0.305, 20.859], [5.656, 2.58, 12.504], [6.973, 1.765, 18.514], [2.464, 10.364, 17.016], [7.016, 3.605, 14.426], [5.801, 0.579, 17.004], [3.673, 7.035, 18.117], [9.923, 9.398, 18.672], [2.178, 5.602, 19.174], [6.272, 8.434, 14.7]]}, "structure_after_r2SCAN": {"cell_angstrom": [10.5, 10.5, 30.0], "elements": "O Si Si O O Si Si O O Si O O Si O O O O O Si O O O O O O O O O Si O O Si O O O Si Si O O O Si O O O Si O O Si O O Si Si Si O Si O O O O Si O O Si Si Si O Si Si O O O O O O Hf O Hf Hf O O O O Hf Hf O Hf O O O O O O Hf Hf O O Hf Hf O O Hf O O Hf Hf O O O O Hf Hf O O Hf O O Hf O O O O O Hf O O Hf O Hf O Hf O O O O Hf O O O Hf O O O O Hf O Ce O O Ce Pb Pb Pb O O O O O Pb Pb O O Pb", "tags": "011101000001011010001111010101010000000011110111101000111001010111011001112211222121221112221211221122122221111211211122121212111222221211221121111111111111111111", "positions_angstrom": [[0.079, 10.281, 7.847], [7.121, 3.198, 12.865], [7.119, 5.675, 10.973], [1.454, 3.578, 9.92], [1.404, 2.57, 7.644], [6.9, 3.34, 9.277], [5.028, 10.358, 7.212], [2.867, 2.865, 5.533], [10.083, 4.404, 7.867], [9.795, 4.608, 6.256], [2.537, 8.238, 8.616], [8.343, 2.966, 9.964], [1.362, 2.436, 6.022], [9.048, 8.832, 12.07], [4.675, 0.418, 11.191], [9.0, 10.304, 5.688], [8.081, 6.915, 10.636], [5.268, 10.115, 8.791], [1.043, 3.939, 8.443], [8.203, 4.44, 5.904], [8.63, 9.162, 9.359], [5.769, 6.302, 11.594], [0.213, 2.688, 11.714], [0.561, 9.238, 10.066], [4.459, 1.349, 6.908], [0.475, 0.234, 12.655], [0.972, 0.906, 5.632], [4.409, 8.262, 10.46], [0.024, 10.211, 6.21], [3.257, 2.679, 11.5], [4.045, 9.175, 6.679], [4.769, 2.054, 11.236], [6.815, 3.069, 7.688], [0.403, 8.743, 5.689], [2.076, 5.134, 8.049], [9.358, 0.05, 8.9], [3.682, 5.298, 8.27], [0.218, 3.483, 5.495], [10.279, 6.094, 5.806], [7.656, 1.917, 5.569], [4.385, 6.711, 10.93], [2.048, 8.859, 12.044], [7.576, 4.525, 12.019], [1.844, 0.837, 10.609], [0.621, 7.326, 6.429], [3.966, 5.598, 9.834], [3.786, 8.247, 14.707], [5.258, 9.647, 10.337], [6.683, 9.264, 10.992], [2.228, 7.192, 6.218], [1.135, 10.061, 11.361], [4.264, 2.882, 6.379], [7.805, 0.562, 6.433], [8.265, 0.832, 7.978], [9.255, 2.221, 11.103], [5.615, 2.553, 9.928], [6.768, 4.931, 9.563], [6.435, 10.212, 6.429], [4.238, 3.925, 7.637], [1.782, 7.235, 12.01], [4.31, 6.599, 7.517], [1.212, 6.848, 10.526], [3.308, 7.849, 7.227], [1.7, 2.405, 10.996], [1.09, 7.92, 9.278], [9.633, 0.884, 10.259], [7.058, 3.302, 6.117], [8.149, 8.546, 10.793], [3.314, 6.601, 12.157], [5.545, 3.432, 5.5], [0.199, 7.421, 8.013], [8.282, 2.083, 12.42], [7.238, 5.849, 19.19], [1.842, 6.68, 16.268], [4.127, 3.557, 22.933], [0.245, 3.56, 24.408], [5.574, 8.985, 20.347], [6.331, 5.16, 15.439], [5.543, 5.312, 22.45], [3.013, 5.307, 22.645], [2.687, 0.056, 24.456], [6.24, 7.028, 16.658], [6.791, 1.806, 24.034], [3.007, 3.531, 19.265], [8.264, 5.307, 22.646], [6.792, 8.806, 24.034], [9.552, 0.018, 20.811], [1.591, 3.482, 20.707], [10.041, 4.807, 18.45], [7.936, 7.056, 24.457], [5.496, 3.56, 24.405], [5.54, 1.81, 22.448], [5.641, 1.786, 20.285], [1.542, 8.805, 24.035], [4.32, 5.263, 15.146], [9.572, 3.59, 20.739], [1.542, 5.306, 24.036], [4.128, 7.057, 22.935], [9.391, 7.175, 16.833], [1.902, 8.531, 19.041], [1.542, 1.806, 24.034], [0.246, 0.06, 24.407], [4.627, 4.754, 18.617], [9.379, 3.557, 22.934], [9.378, 7.059, 22.934], [0.245, 7.062, 24.41], [0.291, 1.811, 22.45], [7.522, 9.556, 17.333], [1.563, 0.131, 20.455], [7.713, 7.454, 17.911], [5.67, 5.219, 20.253], [3.014, 8.806, 22.646], [9.463, 1.666, 18.81], [0.411, 5.168, 20.254], [7.937, 0.056, 24.456], [1.767, 1.952, 18.702], [2.909, 6.523, 14.615], [4.25, 1.792, 18.773], [2.686, 7.054, 24.458], [3.013, 1.809, 22.644], [0.577, 9.316, 15.035], [8.264, 8.808, 22.645], [2.909, 0.139, 18.92], [2.688, 3.556, 24.459], [7.799, 4.59, 16.78], [9.377, 0.058, 22.932], [7.355, 8.473, 19.634], [8.227, 0.002, 19.108], [6.82, 0.178, 20.598], [4.127, 0.058, 22.933], [5.495, 0.061, 24.406], [0.293, 5.312, 22.451], [8.264, 1.808, 22.644], [5.495, 7.06, 24.409], [0.379, 8.915, 20.338], [0.292, 8.81, 22.45], [1.219, 6.631, 13.38], [4.73, 7.08, 20.622], [6.792, 5.306, 24.035], [5.542, 8.81, 22.451], [4.298, 3.517, 20.834], [6.787, 3.479, 20.376], [7.938, 3.556, 24.458], [0.391, 1.828, 20.275], [4.73, 9.513, 18.549], [8.222, 3.604, 18.72], [6.978, 6.402, 14.157], [10.137, 7.026, 20.685], [0.734, 8.579, 16.978], [9.254, 10.133, 13.785], [10.04, 5.18, 16.177], [2.557, 10.275, 14.631], [4.252, 0.093, 20.804], [5.669, 2.559, 12.479], [6.886, 1.57, 18.485], [2.376, 10.168, 16.987], [7.007, 3.525, 14.416], [5.713, 0.384, 16.962], [3.585, 6.863, 18.121], [9.831, 9.184, 18.63], [2.1, 5.4, 19.146], [6.194, 8.315, 14.713]]}, "run_times": ["melt and quench of 2 cells with the learned potential PET-MAD, 64 runs (162 atoms): 2,190 to 7,304 s each on 4 vCPUs (AMD EPYC, Intel Xeon).", "r²SCAN relaxation, 128 runs (162 atoms): 320 to 14,587 s each on 16 vCPUs (AMD EPYC, Intel Xeon).", "HSE06 single point, 3 runs (162 atoms): 591 to 923 s each on 16 vCPUs (AMD EPYC)."]}